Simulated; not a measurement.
{"material": "amorphous SiO₂/largely crystalline HfO₂ with an oxide layer of 50% Pr and 50% Zr", "family": "dipole layers between amorphous silica and largely crystalline hafnia", "design": {"dopant": "Zr", "codopant": "Pr", "share": 50}, "added_cations_1e14_per_cm2": {"Pr": 3.63, "Zr": 3.63}, "method": "Learned potentials made this structure. NEP89 quenched the two films, and PET-MAD relaxed them, and then, with every mass set to 25 u, melted the middle of the stack at 5000 K, held it at 3200 K for 4.5 ps, cooled it to 1400 K in 9 ps and then to 100 K, and relaxed it. r²SCAN in our DFT code at 500 eV (PAW, Γ point, dipole correction) then relaxed it for up to 12 steps, towards 0.12 eV/Å. Atoms tagged 0 stayed where the potentials put them, and those tagged 2 moved as one body. The undoped stacks' and crystalline oxides' values were calculated beforehand in our DFT code, with the same PAW files. A threshold shift is the vacuum step of a blank, which is the same stack with a layer of HfO₂, less this stack's. The learned potential is poor for open 4f shells, so it melted La in place of Pr, and only the DFT relaxation tells the two apart. There Pr is trivalent, with its 4f electrons held in the core, so their levels are left out of the gap.", "check_against_measurements": "This method missed its check: for six elements, differences between mean shifts were 0.32 V off, where 0.25 was allowed and predicting no change gives 0.44. That supports a large change's direction, and not its size. The other quantities are unchecked. No measured shift was compared for Pr. No measured shift was compared for Zr.", "limits": "There is no silicon channel, gate metal or fixed charge, and the layer was put at the interface by hand. The potentials have no explicit long-range electrostatics. PET-MAD's energies favour large dipoles more than r²SCAN's do, so it probably exaggerates differences between layers. The slab's free faces can set its gap. The melt's height is fixed by an assumed volume for each oxide, which the added thickness mostly repeats.", "note": "This is one small glass. Its step scatters from glass to glass by 0.6 to 1.2 V, depending on the layer, so only the mean of many is a prediction. A state's shares are as our DFT code divides it among the atoms, and another division would give other shares.", "caution": "Some of these results are doubtful; see the notes after them.", "zero_of_the_shifts": "The blank only adds HfO₂ to HfO₂, which should shift nothing, yet its vacuum step lies 0.26 ± 0.05 V from that of the stack with no layer, for an unknown cause. So the zero of these shifts is unsure by about that much, and those from the blank were mostly more negative than the measured ones.", "threshold_shift_of_all_cells_V": {"mean": -0.477, "standard_error": 0.066, "cells": 127, "mean_from_the_stack_with_no_layer": -0.214}, "r2SCAN": {"vacuum_step_hafnia_less_silica_eV": -1.312, "slab_gap_eV": 3.385, "highest_filled_state_shares": {"O": 0.91, "Si": 0.01, "Hf": 0.01, "Pr": 0.05, "Zr": 0.02}, "lowest_empty_state_shares": {"O": 0.49, "Si": 0.0, "Hf": 0.5, "Pr": 0.0, "Zr": 0.01}, "threshold_shift_V": -0.362, "largest_force_left_eV_per_angstrom": 0.08, "dopants": {"Pr": {"effective_coordination_number": 5.65, "oxygen_bond_angstrom": 2.406, "share_of_its_oxygens_on_Si": 0.41, "share_of_its_oxygens_on_Hf": 0.55}, "Zr": {"effective_coordination_number": 4.82, "oxygen_bond_angstrom": 2.052, "share_of_its_oxygens_on_Si": 0.19, "share_of_its_oxygens_on_Hf": 0.62}}, "Si_O_Si_bridges": 44, "oxygens_on_one_Si": 8, "O_O_bonds": 0}, "structure_from_the_learned_potentials": {"cell_angstrom": [10.5, 10.5, 29.0], "elements": "O O O Si O O O Si Si Si O O O O Si O O O O O O O O O O Si Si O O O Si Si O Si O O Si O O O Si Si Si O Si O O Si O O O O O O O O Si O Si O O Si Si O Si O Si Si O Si O O O Hf O O Hf O O Hf O O O Hf O O Hf Hf Hf O O Hf Hf O O O Hf Hf O O O O O O O Hf O Hf Hf Hf O O O O O O O Hf O O Hf O O Hf O Hf O O O Hf Hf O Hf O O O O O O O O Hf Hf O O O Pr O O O Zr O O O O Pr Zr O O O O Zr Pr Pr O Zr", "tags": "1001110110101101100000101001101011100010000010100111001000101100001101112212211111121222211122112122221221111212122211112211211111112121122221211111111111111111111111", "positions_angstrom": [[8.476, 9.993, 11.572], [8.244, 7.063, 5.033], [1.873, 1.411, 6.852], [2.062, 4.488, 10.65], [9.422, 2.675, 15.423], [2.144, 5.98, 10.0], [1.326, 9.439, 7.121], [7.776, 6.383, 10.813], [10.088, 2.796, 9.491], [7.905, 9.722, 8.328], [9.581, 1.259, 13.13], [9.821, 8.393, 6.311], [6.922, 7.702, 11.302], [3.163, 9.83, 12.027], [4.308, 3.884, 6.241], [0.668, 0.071, 11.316], [5.884, 3.327, 9.94], [9.495, 9.501, 8.658], [7.973, 9.884, 5.117], [5.726, 4.216, 5.518], [7.394, 2.097, 5.385], [3.8, 10.243, 7.346], [0.234, 6.183, 13.231], [7.485, 3.846, 7.434], [7.6, 6.062, 9.233], [7.238, 3.66, 5.821], [0.405, 1.994, 6.601], [0.962, 3.441, 10.099], [7.059, 5.145, 11.617], [1.698, 5.361, 7.588], [4.48, 9.768, 13.008], [2.68, 9.256, 7.969], [3.473, 3.835, 10.329], [1.847, 9.506, 11.12], [9.444, 1.712, 10.465], [7.784, 0.582, 7.447], [1.443, 4.853, 6.057], [3.001, 4.612, 5.547], [7.178, 2.435, 12.13], [8.394, 4.509, 5.043], [8.338, 4.94, 8.292], [3.43, 1.327, 7.241], [1.965, 6.646, 8.527], [0.536, 7.417, 8.584], [7.058, 9.35, 11.159], [4.382, 4.26, 7.845], [9.163, 4.115, 9.388], [0.031, 8.687, 7.714], [7.431, 8.528, 7.289], [2.365, 9.53, 9.562], [1.16, 8.071, 11.529], [2.13, 2.398, 16.267], [0.649, 3.451, 5.964], [0.347, 5.81, 5.254], [6.908, 9.711, 9.582], [4.195, 2.248, 6.154], [9.213, 5.822, 5.569], [9.158, 5.789, 7.196], [6.314, 3.601, 11.522], [9.852, 1.128, 5.721], [4.416, 8.41, 13.892], [1.617, 5.472, 13.636], [8.248, 0.815, 5.893], [3.086, 7.684, 7.908], [8.273, 8.459, 5.874], [10.147, 2.132, 7.996], [10.351, 7.452, 12.279], [4.451, 3.316, 9.178], [3.798, 1.894, 8.714], [9.681, 0.639, 11.678], [9.296, 6.791, 11.215], [2.047, 4.577, 12.294], [9.312, 1.058, 21.692], [5.388, 9.895, 22.392], [5.536, 9.524, 20.24], [4.115, 2.752, 23.59], [5.588, 6.216, 22.08], [6.517, 0.103, 17.695], [1.09, 6.294, 19.914], [0.332, 4.35, 19.37], [3.985, 4.328, 15.038], [7.054, 4.427, 17.65], [9.944, 7.93, 17.904], [3.008, 7.778, 23.336], [5.5, 2.856, 19.871], [1.22, 4.428, 21.897], [5.482, 2.682, 22.05], [7.942, 1.016, 23.228], [0.55, 6.425, 21.88], [6.814, 7.741, 18.388], [4.348, 4.115, 17.559], [6.631, 7.931, 16.353], [2.768, 4.431, 23.199], [3.569, 9.733, 23.785], [9.087, 3.898, 21.313], [7.296, 7.038, 21.016], [0.15, 2.627, 22.157], [1.263, 7.137, 18.036], [6.187, 8.164, 22.881], [7.036, 6.003, 23.577], [3.974, 4.336, 21.554], [6.502, 4.401, 21.673], [9.677, 7.849, 21.241], [8.902, 9.537, 23.19], [1.314, 8.373, 22.427], [5.028, 0.213, 16.31], [4.752, 8.486, 17.118], [6.012, 0.828, 19.381], [4.118, 4.311, 19.489], [8.163, 7.637, 22.751], [0.459, 0.785, 17.532], [9.311, 2.686, 23.709], [1.229, 8.016, 15.986], [1.637, 2.761, 23.762], [1.738, 6.187, 23.641], [1.292, 0.77, 22.221], [0.875, 10.313, 19.832], [7.79, 3.905, 19.414], [7.2, 4.22, 14.762], [0.663, 5.221, 17.454], [10.399, 9.866, 21.628], [4.042, 7.806, 21.678], [8.398, 7.179, 15.726], [2.489, 4.291, 16.635], [6.326, 0.073, 23.967], [4.759, 8.043, 19.152], [4.105, 0.771, 18.381], [0.461, 2.429, 20.129], [2.935, 6.422, 16.999], [8.562, 7.74, 19.422], [5.74, 4.088, 16.084], [7.812, 1.852, 19.402], [8.074, 4.329, 23.075], [2.71, 8.527, 18.78], [6.605, 0.954, 21.663], [2.276, 3.964, 18.895], [8.862, 9.774, 19.799], [6.836, 2.768, 23.558], [9.466, 6.062, 23.087], [3.992, 0.956, 21.714], [4.193, 6.044, 23.599], [9.757, 1.077, 19.14], [2.867, 1.152, 23.36], [9.45, 3.283, 18.32], [5.818, 9.86, 12.055], [4.574, 0.516, 14.036], [3.266, 2.469, 13.747], [4.879, 6.144, 19.788], [2.788, 6.531, 13.983], [1.295, 4.499, 14.864], [0.416, 1.382, 15.42], [5.624, 2.092, 15.878], [5.017, 3.882, 12.466], [9.795, 8.49, 13.37], [9.012, 5.618, 19.317], [7.618, 1.642, 14.208], [2.256, 0.002, 18.221], [6.473, 9.612, 15.34], [1.605, 1.124, 13.933], [9.483, 10.347, 15.56], [2.982, 9.984, 16.274], [3.252, 7.917, 15.645], [9.098, 4.727, 16.163], [5.152, 5.988, 13.383], [5.567, 6.435, 15.591], [9.866, 8.505, 15.366]]}, "structure_after_r2SCAN": {"cell_angstrom": [10.5, 10.5, 29.0], "elements": "O O O Si O O O Si Si Si O O O O Si O O O O O O O O O O Si Si O O O Si Si O Si O O Si O O O Si Si Si O Si O O Si O O O O O O O O Si O Si O O Si Si O Si O Si Si O Si O O O Hf O O Hf O O Hf O O O Hf O O Hf Hf Hf O O Hf Hf O O O Hf Hf O O O O O O O Hf O Hf Hf Hf O O O O O O O Hf O O Hf O O Hf O Hf O O O Hf Hf O Hf O O O O O O O O Hf Hf O O O Pr O O O Zr O O O O Pr Zr O O O O Zr Pr Pr O Zr", "tags": "1001110110101101100000101001101011100010000010100111001000101100001101112212211111121222211122112122221221111212122211112211211111112121122221211111111111111111111111", "positions_angstrom": [[8.437, 9.98, 11.533], [8.244, 7.063, 5.033], [1.873, 1.411, 6.852], [2.085, 4.471, 10.641], [9.617, 2.811, 15.242], [2.182, 5.968, 9.99], [1.326, 9.439, 7.121], [7.696, 6.446, 10.743], [10.084, 2.807, 9.489], [7.905, 9.722, 8.328], [9.615, 1.207, 13.095], [9.821, 8.393, 6.311], [6.781, 7.729, 11.256], [3.096, 9.794, 11.997], [4.308, 3.884, 6.241], [0.604, 0.066, 11.204], [5.919, 3.33, 9.912], [9.495, 9.501, 8.658], [7.973, 9.884, 5.117], [5.726, 4.216, 5.518], [7.394, 2.097, 5.385], [3.8, 10.243, 7.346], [0.169, 6.096, 12.856], [7.485, 3.846, 7.434], [7.532, 6.061, 9.177], [7.238, 3.66, 5.821], [0.405, 1.994, 6.601], [0.96, 3.441, 10.119], [7.068, 5.19, 11.572], [1.698, 5.361, 7.588], [4.462, 9.831, 12.876], [2.68, 9.256, 7.969], [3.486, 3.81, 10.31], [1.802, 9.527, 11.056], [9.395, 1.735, 10.444], [7.784, 0.582, 7.447], [1.443, 4.853, 6.057], [3.001, 4.612, 5.547], [7.206, 2.462, 12.12], [8.394, 4.509, 5.043], [8.338, 4.94, 8.292], [3.43, 1.327, 7.241], [1.965, 6.646, 8.527], [0.536, 7.417, 8.584], [7.007, 9.38, 11.108], [4.382, 4.26, 7.845], [9.185, 4.146, 9.385], [0.031, 8.687, 7.714], [7.431, 8.528, 7.289], [2.381, 9.579, 9.534], [1.125, 8.081, 11.374], [2.254, 2.61, 15.919], [0.649, 3.451, 5.964], [0.347, 5.81, 5.254], [6.876, 9.722, 9.537], [4.195, 2.248, 6.154], [9.213, 5.822, 5.569], [9.158, 5.789, 7.196], [6.367, 3.629, 11.493], [9.852, 1.128, 5.721], [4.531, 8.482, 13.77], [1.568, 5.612, 13.479], [8.248, 0.815, 5.893], [3.086, 7.684, 7.908], [8.273, 8.459, 5.874], [10.147, 2.132, 7.996], [10.307, 7.497, 12.125], [4.478, 3.306, 9.17], [3.798, 1.894, 8.714], [9.642, 0.636, 11.628], [9.183, 6.986, 11.057], [2.175, 4.616, 12.284], [9.393, 1.314, 21.418], [5.47, 10.15, 22.118], [5.63, 9.774, 19.941], [4.196, 3.008, 23.316], [5.669, 6.471, 21.806], [6.639, 0.608, 17.341], [1.198, 6.528, 19.681], [0.393, 4.594, 19.14], [3.955, 4.659, 14.816], [7.083, 4.689, 17.416], [10.04, 8.2, 17.678], [3.089, 8.034, 23.062], [5.564, 3.094, 19.611], [1.301, 4.684, 21.623], [5.563, 2.938, 21.776], [8.023, 1.271, 22.954], [0.632, 6.68, 21.606], [6.869, 8.013, 18.065], [4.416, 4.229, 17.303], [6.648, 8.083, 16.016], [2.849, 4.687, 22.925], [3.65, 9.988, 23.511], [9.184, 4.17, 21.05], [7.356, 7.3, 20.736], [0.231, 2.882, 21.882], [1.347, 7.364, 17.829], [6.268, 8.419, 22.607], [7.118, 6.258, 23.303], [4.055, 4.591, 21.28], [6.583, 4.656, 21.399], [9.749, 8.116, 20.953], [8.983, 9.792, 22.916], [1.395, 8.629, 22.153], [5.061, 0.44, 16.064], [4.816, 8.714, 16.813], [6.119, 1.095, 19.097], [4.193, 4.557, 19.21], [8.244, 7.893, 22.477], [0.585, 1.09, 17.295], [9.392, 2.941, 23.435], [1.271, 8.162, 15.794], [1.718, 3.017, 23.488], [1.819, 6.442, 23.367], [1.373, 1.025, 21.947], [0.898, 10.527, 19.565], [7.838, 4.189, 19.165], [7.362, 4.175, 14.665], [0.737, 5.475, 17.273], [10.48, 10.121, 21.354], [4.123, 8.061, 21.404], [8.442, 7.285, 15.61], [2.527, 4.486, 16.432], [6.407, 0.328, 23.693], [4.842, 8.289, 18.87], [4.193, 0.962, 18.107], [0.535, 2.664, 19.863], [3.048, 6.636, 16.815], [8.598, 8.013, 19.142], [5.791, 4.375, 15.819], [7.899, 2.152, 19.186], [8.155, 4.584, 22.801], [2.797, 8.759, 18.532], [6.686, 1.21, 21.389], [2.347, 4.192, 18.661], [8.849, 10.046, 19.479], [6.917, 3.023, 23.284], [9.548, 6.317, 22.813], [4.073, 1.212, 21.44], [4.274, 6.299, 23.325], [9.818, 1.339, 18.853], [2.948, 1.407, 23.086], [9.513, 3.556, 18.067], [5.742, 9.97, 11.889], [4.54, 0.549, 13.911], [3.512, 2.618, 13.695], [4.961, 6.392, 19.497], [2.664, 6.784, 13.726], [1.194, 4.847, 14.822], [0.548, 1.503, 15.071], [5.452, 2.343, 15.486], [5.053, 3.944, 12.378], [9.879, 8.483, 13.313], [9.081, 5.891, 19.067], [7.723, 1.783, 14.255], [2.316, 0.244, 17.977], [6.605, 9.844, 15.136], [1.678, 1.442, 13.53], [9.579, 10.509, 15.45], [2.958, 10.181, 16.048], [3.245, 8.11, 15.438], [9.208, 4.878, 15.966], [4.916, 6.13, 13.087], [5.712, 6.502, 15.234], [9.886, 8.657, 15.318]]}, "notes_on_the_results": {"known_limit": "Where our DFT code holds a lanthanide's 4f shell in the core, it uses pslibrary's PAW files with an added f projector. That projector was set by agreement with VASP, so a repeat in VASP isn't wholly independent. "}, "run_times": ["melt and quench of 2 cells with the learned potential PET-MAD, 64 runs (166 atoms): 2,256 to 5,454 s each on 4 vCPUs (AMD EPYC, Intel Xeon).", "r²SCAN relaxation in our DFT code, 128 runs (166 atoms): 138 to 1,035 s each on 16 vCPUs (AMD EPYC, Intel Xeon).", "HSE06 single point in our DFT code, 4 runs (166 atoms): 427 to 1,024 s each on 16 vCPUs (AMD EPYC, Intel Xeon)."]}